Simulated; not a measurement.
{"formula": "LiCuSnO4", "space_group": "C2/m", "property": "relaxed structure and formation energy", "method": {"name": "r²SCAN", "program": "dft", "known_error": "On oxides and halides in our tests, it missed measured formation enthalpies by 0.07 eV per atom and volumes by 1% on average. Its competing phases and elements may have used any of our builds. Put on one zero, their energies agreed within 0.13 meV per atom in nine of ten, but about one magnetic run in fifty ended in another state."}, "notes": ["A learned potential took the relaxation's first steps, and DFT finished it. No distortion of lower symmetry was looked for, except any that an order of spins or orbitals brings, so the crystal may be unstable against one.", "The values with spin–orbit coupling rest on a further run, with no atom moved and the spins started along c. All the others leave it out.", "The hull is built from a list of measured and predicted phases of these elements, in the same method. Most of those were relaxed by a learned potential and then loosely by DFT, which in a few left the potential's cell as it was.", "In our tests the cohesive energies of 22 transition metals missed by 0.4 eV per atom on average, and a compound carries its elements' errors in proportion.", "A label such as Cu1 counts that element's sites, in the structure's order.", "The formation energy is relative to bcc Li, fcc Cu, grey Sn and O₂ molecules.", "Our list of phases has no other structure of this formula, so none was compared.", "Its gap is called direct or indirect in the zone of the magnetic cell, which is twice as large as the crystal's primitive cell and folds its bands.", "r²SCAN can choose the wrong magnetic order, or give one to a crystal that really has none."], "caution": "Some of these results are doubtful; see the notes after them.", "values": {"formation_energy_eV_per_atom": -1.472, "energy_above_hull_meV_per_atom": 61, "cohesive_energy_eV_per_atom": 4.34, "band_gap_eV": 0.89, "gap_is_direct": false, "least_direct_gap_eV": 1.07, "density_g_per_cm3": 5.32, "volume_Å3_per_atom": 11.29, "magnetic_order": "antiferromagnetic", "kind_of_order_is_decided_in_this_method": true, "net_moment_μB_per_formula_unit": 0.0, "formation_energy_with_spin_orbit_eV_per_atom": -1.469, "band_gap_with_spin_orbit_eV": 0.89, "dimensions_of_bonding": 3, "is_polar": false, "nearest_neighbours_Å": {"Cu–O": 1.86, "Li–O": 1.86, "Sn–O": 2.02}, "neighbours": {"Li": "4 O (1 at 1.86, 1 at 2.00 and 2 at 2.16 Å) [LiO₄ tetrahedron, uneven bonds, angles 107 to 113°]", "Cu1": "6 O (4 at 2.02 and 2 at 2.03 Å) [CuO₆ octahedron, angles 79 to 101°]", "Cu2": "6 O (4 at 1.86 and 2 at 2.50 Å) [CuO₄ square]", "Sn": "6 O (2 at 2.02, 2 at 2.09 and 2 at 2.10 Å) [SnO₆ octahedron, angles 82 to 98°]", "O1": "1 Li at 2.00 Å, 1 Cu at 2.03 Å and 2 Sn at 2.09 Å", "O2": "1 Li at 1.86 Å, 2 Sn at 2.02 Å and 1 Cu at 2.50 Å", "O3": "2 Cu at 1.86 and 2.02 Å, 1 Sn at 2.10 Å and 1 Li at 2.16 Å"}, "shortest_distances_of_other_pairs_Å": {"Cu–Cu": 2.89, "Cu–Sn": 3.04, "Sn–Sn": 3.08, "Li–Sn": 3.46, "Li–Li": 3.47, "Li–Cu": 3.54}, "lowest_mixture_of_other_formulas": [{"formula": "LiCuO2", "space_group": "P2_1/c", "share_of_atoms": 0.571, "formation_energy_eV_per_atom": -1.28, "structure_is_from": "OQMD"}, {"formula": "SnO2", "space_group": "P4_2/mnm", "share_of_atoms": 0.429, "formation_energy_eV_per_atom": -1.869, "structure_is_from": "the Materials Project"}], "energy_above_that_mixture_meV_per_atom": 61}, "structure": {"cell": {"a": 10.493, "b": 6.161, "c": 5.781, "beta": 122.22}, "sites": [["Li", "4i", 0.3816, 0, 0.6246], ["Cu", "2a", 0, 0, 0], ["Cu", "2c", 0, 0, 0.5], ["Sn", "4e", 0.25, 0.25, 0], ["O", "4i", 0.2283, 0, 0.2216], ["O", "4i", 0.2808, 0, 0.8087], ["O", "8j", 0.0153, 0.208, 0.7458]], "relaxed_in": "r²SCAN", "before_relaxation": {"source": "a calculated one, made by putting other elements into a structure from the Materials Project or the Crystallography Open Database and relaxing it with the learned potential PET-OMat", "space_group": "C2/m", "cell": {"a": 10.644, "b": 6.231, "c": 5.875, "beta": 122.19}, "sites": [["Li", "4i", 0.3807, 0, 0.6235], ["Cu", "2a", 0, 0, 0], ["Cu", "2c", 0, 0, 0.5], ["Sn", "4e", 0.25, 0.25, 0], ["O", "4i", 0.2298, 0, 0.223], ["O", "4i", 0.2831, 0, 0.8111], ["O", "8j", 0.0152, 0.2083, 0.7444]]}}, "notes_on_the_results": {"notes": ["Through its 4 O, Li shares corners with 6 Cu and 6 Sn. Through its 6 O, each Cu shares edges with 2 Cu and 4 Sn, and corners with 6 Li. Through its 6 O, Sn shares edges with 4 Cu and 2 Sn, and corners with 6 Li.", "Without a U, the gap in r²SCAN of a compound with moments on an open d shell can be several times too narrow."]}, "run_times": {"relaxation_and_ground_state": ["The learned potential PET-MAD, first guess at the structure, which DFT may not use (14 atoms): 16 s on 4 vCPUs (AMD EPYC).", "r²SCAN single point, 14 runs: from 5 s (14 atoms, 72 k-points, light settings) to 42 s (28 atoms, 36 k-points, spin-polarised, light settings) on 4 vCPUs, summing to 4.1 min.", "r²SCAN single point (28 atoms, 147 k-points, spin-polarised): 3 s on one H100 GPU.", "r²SCAN relaxation (14 atoms, 5×5×5 k-mesh, spin-polarised, 9 steps): 22 s on 16 vCPUs (AMD EPYC).", "r²SCAN single point with band energies (28 atoms, 147 k-points, bands at 141 k-points, spin-polarised): 4 s on one H100 GPU.", "r²SCAN single point with band energies, 2 runs (28 atoms, spin-polarised): 27 s (48 k-points, bands at 12 k-points) and 2.2 min (147 k-points, bands at 40 k-points) on 4 vCPUs (Intel Xeon).", "r²SCAN+SOC single point with band energies (28 atoms, 48 k-points, bands at 12 k-points): 13 s on one H100 GPU.", "Together these used 34 vCPU-minutes and 21 s of an H100."]}}